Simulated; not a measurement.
{"formula": "CaRh4As12", "space_group": "Im-3", "property": "orbital make-up of the electronic states", "method": {"name": "r²SCAN, with Löwdin's projections of the states", "program": "our DFT code", "known_error": "In our tests on 61 crystals, our DFT code and VASP agreed within 0.05 eV on a centre and 1 point on a share nine times in ten, but another choice of orbitals often changes a share by 10 to 60% of itself, and typically moves a centre by 0.1 eV, or by 0.3 for an early metal's d and 0.7 for a metal's p."}, "notes": ["Our DFT code projects the states on free atoms' orbitals, made orthogonal by Löwdin's method, and our own script averages over energy, so counts and shares are approximate.", "A shell's centre is the mean energy of the middle 80% of its filled states, over all its element's atoms, and its marks are the means around their 10% and 90% points. Its count includes its share of the bonds, so a formally empty shell has one too.", "Energies are from the Fermi level, and states are counted down to −12 eV, or −17 for As 4s and As 4p. A shell may have gaps between its marks, so its centre is a mean and needn't be a level. Weight in a distant band can pull a mark far out, and the centre too.", "Densities of states are of both spins, and are converged to about 5%, except beside narrow peaks and in dips. Those at the Fermi level are averaged over about 0.1 eV, so beside a steep edge they take in its tail.", "The rest of the states lies in shells that aren't named, such as most elements' outer s, or in no orbital, as between the atoms. Most metals' empty p shells aren't projected on, so their neighbours' counts and shares take in part of that weight.", "The empty d shell of Ca is projected on for the shares, and not for the counts.", "The d shell of Ca is wide enough to take in part of the neighbours' states, so its weight at the Fermi level can be too high."], "values": {"filled_shells": {"Rh 4d": {"electrons_per_atom": 8.2, "centre_eV": -3.91, "lower_mark_eV": -6.0, "upper_mark_eV": -2.4}, "As 4s": {"electrons_per_atom": 1.7, "centre_eV": -11.88, "lower_mark_eV": -14.4, "upper_mark_eV": -6.6}, "As 4p": {"electrons_per_atom": 3.4, "centre_eV": -4.41, "lower_mark_eV": -8.5, "upper_mark_eV": -1.9}}, "states_at_the_fermi_level_per_eV_per_atom": 0.42, "mean_states_per_eV_per_atom_in_ranges_from_the_fermi_level": {"−1.5 to 0 eV": 0.11, "−0.3 to 0 eV": 0.34, "0 to 0.3 eV": 0.49, "0 to 1.5 eV": 0.54}, "shares_at_the_fermi_level_percent": {"As 4p": 43, "Rh 4d": 31, "As 4s": 16, "Ca 3d": 3, "the rest": 7}, "states_at_the_fermi_level_per_eV_per_atom_of_its_element": {"Ca 3d": 0.22, "Rh 4d": 0.55, "As 4s": 0.097, "As 4p": 0.25}}, "structure": {"cell": {"a": 8.583}, "sites": [["Ca", "2a", 0, 0, 0], ["Rh", "8c", 0.25, 0.25, 0.25], ["As", "24g", 0, 0.1464, 0.3472]], "relaxed_in": "r²SCAN", "starting_structure": "a calculated one from the Alexandria database"}, "ground_state": {"method": "r²SCAN", "program": "our DFT code", "energy_above_hull_meV_per_atom": 62, "magnetic_order": "none"}, "notes_on_the_results": {"notes": ["Within 1.5 eV of the Fermi level the density of states, per eV and atom and averaged over about 0.1 eV, is highest (1.06) at +0.40 eV. It stays above half of that from +0.18 to +0.58 eV. Within 1.5 eV of the Fermi level it is lowest (0.005) at −0.55 eV."]}, "run_times": {"this_property": ["Our DFT code, r²SCAN single point with density of states, 2 runs (17 atoms, 6×6×6 k-mesh, 11×11×11 k-mesh for the density of states): 20 s each on 16 vCPUs (AMD EPYC).", "Of these, the runs added for the analysis of the shells (methods run: r²SCAN) used 5.3 vCPU-minutes.", "Of these, the runs added for the analysis of the Fermi level (methods run: r²SCAN) used 5.3 vCPU-minutes.", "A calculation may also rest on runs that weren't added for it."]}}